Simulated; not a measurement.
{"formula": "ZnPSeS2", "space_group": "C2/m", "property": "Seebeck coefficient against doping and temperature", "of": {"carriers": "electrons"}, "method": {"name": "Boltzmann equation at a constant relaxation time, on r²SCAN's bands with spin–orbit coupling and without rVV10", "program": "The DFT code and BoltzTraP2 26.3.1", "known_error": "In our only tests with gaps over 1 eV in r²SCAN, on three oxides and TiCoSb, whose gaps reach 2.2 eV, it fell short of all 14 measured coefficients, typically by a third."}, "notes": ["BoltzTraP2 interpolated the bands from 294 k-points that symmetry leaves distinct, and misses further points near the edges by about 1 meV.", "Each mass is that of one parabolic band with as many electrons and the same conductivity or Seebeck coefficient.", "The values without an axis are for grains of all orientations side by side. In so low a symmetry the axes are the conductivity's principal ones, which are found anew at each doping and temperature.", "While one sign of carrier conducts, the coefficient depends on how the relaxation time changes with energy, and not on its length. The second set of values has scattering in proportion to the density of states, which in doped crystals missed measurements by more, nearly always falling short, and sometimes had the wrong sign.", "Doping only moves the Fermi level in the static crystal's bands, which is crude at 10²¹ per cm³. Phonon drag and polarons are left out, and whether the crystal can be so doped or so heated isn't calculated.", "The remaining notes are on the crystal's structure and ground state.", "The gap in r²SCAN+rVV10 is typically 20 to 30% too narrow, by our tests."], "values": {"net_doping_per_cm3": [1e+18, 1e+19, 1e+20, 1e+21], "seebeck_coefficient_microvolt_per_K": {"300 K": [-342, -161, -77, -54], "600 K": [-473, -285, -161, -100], "900 K": [-596, -403, -243, -138]}, "seebeck_coefficient_with_scattering_by_density_of_states_microvolt_per_K": {"300 K": [-286, -112, 24, 2], "600 K": [-378, -186, -24, 12], "900 K": [-454, -259, -82, 11]}, "seebeck_coefficient_by_axis_microvolt_per_K": {"best conducting": {"300 K": [-343, -162, -79, -60], "600 K": [-476, -289, -167, -105], "900 K": [-604, -411, -250, -142]}, "second": {"300 K": [-343, -162, -73, -53], "600 K": [-470, -282, -156, -102], "900 K": [-593, -400, -240, -142]}, "third": {"300 K": [-340, -159, -81, -36], "600 K": [-470, -282, -156, -75], "900 K": [-582, -388, -224, -106]}}, "conductivity_over_relaxation_time_1e18_per_ohm_m_s": {"300 K": [0.096, 0.93, 7.1, 39], "600 K": [0.08, 0.77, 6.1, 36], "900 K": [0.057, 0.56, 4.9, 33]}, "conductivity_over_relaxation_time_by_axis_1e18_per_ohm_m_s": {"best conducting": {"300 K": [0.13, 1.2, 9.4, 56], "600 K": [0.1, 1.0, 8.2, 53], "900 K": [0.078, 0.76, 6.7, 48]}, "second": {"300 K": [0.12, 1.2, 8.7, 44], "600 K": [0.098, 0.95, 7.3, 42], "900 K": [0.07, 0.68, 5.9, 39]}, "third": {"300 K": [0.044, 0.42, 3.2, 16], "600 K": [0.036, 0.35, 2.7, 14], "900 K": [0.025, 0.24, 2.1, 12]}}, "fermi_level_above_the_conduction_band_bottom_eV": {"300 K": [-0.04, 0.04, 0.19, 0.38], "600 K": [-0.14, -0.01, 0.15, 0.36], "900 K": [-0.3, -0.12, 0.08, 0.32]}, "conductivity_mass_in_electron_masses": {"300 K": [0.29, 0.3, 0.4, 0.73], "600 K": [0.35, 0.37, 0.46, 0.78], "900 K": [0.49, 0.5, 0.58, 0.86]}, "seebeck_mass_in_electron_masses": {"300 K": [0.31, 0.32, 0.57, 1.8], "600 K": [0.43, 0.45, 0.73, 1.8], "900 K": [0.74, 0.77, 0.99, 1.8]}, "highest_power_factor_over_relaxation_time_1e10_W_per_m_K2_s": {"300 K": 11, "600 K": 36, "900 K": 63}, "doping_at_that_power_factor_per_cm3": {"300 K": 1e+21, "600 K": 1e+21, "900 K": 1e+21}, "seebeck_coefficient_at_that_power_factor_microvolt_per_K": {"300 K": -54, "600 K": -100, "900 K": -138}, "with_a_coefficient_of_at_least_100_microvolt_per_K": {"highest_power_factor_over_relaxation_time_1e10_W_per_m_K2_s": {"300 K": 2.5}, "doping_at_that_power_factor_per_cm3": {"300 K": 3e+19}, "seebeck_coefficient_at_that_power_factor_microvolt_per_K": {"300 K": -101}}, "gap_of_these_bands_eV": 2.18}, "structure": {"cell": {"a": 6.109, "b": 10.396, "c": 6.917, "beta": 106.89}, "sites": [["Zn", "4g", 0, 0.1693, 0], ["P", "4i", 0.4376, 0, 0.8336], ["Se", "4i", 0.2464, 0, 0.2564], ["S", "8j", 0.2442, 0.3345, 0.2394]], "relaxed_in": "r²SCAN+rVV10", "starting_structure": "a calculated one, made by putting other elements into a structure from the Materials Project or the Crystallography Open Database and relaxing it with the learned potential PET-OMat"}, "ground_state": {"method": "r²SCAN+rVV10", "program": "dft", "energy_above_hull_meV_per_atom": 5, "magnetic_order": "none"}, "notes_on_the_results": {"notes": ["The bands have a gap of 2.18 eV, against a gap of 2.19 eV without spin–orbit coupling.", "Within 0.3 eV of their bottom, the conduction bands have minima at Γ (one valley) and at a point near k = (0.26, 0.99, −0.32) (2 valleys, 0.20 eV higher). Here k is in the reciprocal axes of the conventional cell. Valleys with a barrier of under 15 meV between them count as one.", "The highest power factor is sought among the dopings of 10¹⁷ to 10²¹ per cm³ that give the coefficient the carriers' own sign, and leave the Fermi level within 0.5 eV of the gap. At 300, 600 and 900 K it is still rising at one of those limits. At 300 K its coefficient is under 100 μV/K in size, so the carriers' own conduction of heat would leave a poor thermoelectric."]}, "run_times": {"this_property": ["r²SCAN single point, 2 runs (10 atoms): 10 s (48 k-points) and 18 s (180 k-points) on 4 vCPUs (AMD EPYC).", "r²SCAN single point with band energies (10 atoms, 48 k-points, bands at 98 k-points): 8 s on 16 vCPUs (AMD EPYC).", "r²SCAN single point with band energies, 3 runs (10 atoms, 48 k-points): from 10 s (bands at 33 k-points) to 13 s (bands at 27 k-points) on 4 vCPUs (AMD EPYC), summing to 33 s.", "r²SCAN+SOC single point with band energies, 3 runs (10 atoms, 48 k-points): from 9 s (bands at 55 k-points) to 42 s (bands at 135 k-points) on 16 vCPUs, summing to 67 s.", "BoltzTraP2, band interpolation and Boltzmann transport (10 atoms, 9 bands, 294 irreducible k-points): 7 s on 4 vCPUs (Intel Xeon).", "BoltzTraP2, band interpolation and search for valleys (10 atoms, 9 bands, 294 irreducible k-points): 5 s on 4 vCPUs (Intel Xeon).", "Together these used 25 vCPU-minutes."]}}